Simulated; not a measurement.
{"formula": "CoSb3", "space_group": "Im-3", "property": "the phonon spectrum, its stability, and the vibrational entropy and zero-point energy", "method": {"name": "harmonic phonons, starting from the crystal as relaxed in r²SCAN", "program": "dft", "settings": {"functional": "r2SCAN"}, "run_in": "r²SCAN", "as_run": ["Harmonic phonons with r²SCAN, by frozen waves at 3 distinct wavevectors, interpolated by phonopy from a superlattice that is at least 15 Å across. No Born charges could be had, so the LO–TO splitting is left out near Γ, and the top of each band of modes may be too low."], "by_quantity": ["standard entropy: r²SCAN, harmonic, at 298 K", "heat capacity: r²SCAN, harmonic, at constant volume, at 298 K", "highest phonon at Γ without LO–TO splitting: r²SCAN, harmonic"], "in_general": "Force constants come from frozen waves, after relaxing the crystal again if the functional is another, and the LO–TO splitting from Born charges. Anharmonicity is left out, so a structure that heat keeps stable can have imaginary modes. Soft modes depend strongly on the cell, and therefore on the functional. Nine in ten simple crystals' entropies lie within 6% of measured ones (76 tests; CRC Handbook; Robie and Hemingway, 1995). The DFT code gives the forces and Born charges. Our own scripts find the force constants and frequencies at the calculated wavevectors. phonopy interpolates between them, and the scripts sum over its modes."}, "notes": ["Dispersion: every mode's frequency in cm⁻¹ along three lines from Γ, in the reciprocal axes of the conventional cell, up to the wave that doubles the primitive cell. A point with * is interpolated."], "structure": {"cell": {"a": 9.056}, "sites": [["Co", "8c", 0.25, 0.25, 0.25], ["Sb", "24g", 0, 0.1586, 0.334]], "relaxed_in": "r²SCAN", "starting_structure": "a measured one from the Crystallography Open Database"}, "values": {"has_no_imaginary_phonon_by_r²SCAN": true, "lowest_optical_phonon_at_Γ_(negative_if_imaginary)_by_r²SCAN_in_cm⁻¹": 82, "highest_phonon_at_Γ_without_the_LO_shift_by_r²SCAN_in_cm⁻¹": 268, "lowest_phonon_among_the_waves_that_double_the_cell_(negative_if_imaginary)_by_r²SCAN_in_cm⁻¹": 57, "most_imaginary_phonon_(negative_or_0_if_there_is_none)_by_r²SCAN_in_cm⁻¹": 0, "top_of_the_phonon_spectrum_by_r²SCAN_in_cm⁻¹": 276, "mean_phonon_frequency_by_r²SCAN_in_cm⁻¹": 161, "ratio_of_the_lowest_phonon_gap's_upper_edge_to_its_lower_(1_if_there_is_no_gap)_by_r²SCAN": 1.22, "zero-point_energy_by_r²SCAN_in_meV_per_atom": 29.9, "vibrational_entropy_at_298_K_by_r²SCAN_in_J/(K·mol_of_atoms)": 34.3, "harmonic_heat_capacity_at_298_K_by_r²SCAN_in_J/(K·mol_of_atoms)": 23.6}, "notes_on_the_results": {"notes": ["Harmonic phonons with r²SCAN, by frozen waves at 3 distinct wavevectors, interpolated by phonopy from a superlattice that is at least 15 Å across. No Born charges could be had, so the LO–TO splitting is left out near Γ, and the top of each band of modes may be too low.", "Stability: no mode is imaginary at the wavevectors that were calculated, and the interpolation finds none between them, though it can miss a weak instability to a uniform strain.", "At Γ the optical modes are at 82 (×3), 87 (×3), 112 (×3), 116, 122 (×3), 134 (×2), 134 (×2), 145 (×3), 151 (×3), 152, 176 (×3), 179 (×3), 179, 186 (×2), 243 (×3), 248, 252 (×3), 260 (×2) and 268 (×3) cm⁻¹. The whole spectrum's top is 276 cm⁻¹.", "On the zone's boundary, where a wave doubles the cell, the lowest mode at each point is 57 cm⁻¹ at H and 62 cm⁻¹ at N. The softest has 90% of its kinetic energy on Sb. Sb moves furthest.", "Branches, with each element's share of their kinetic energy: 36 from 0 to 197 cm⁻¹ (95% Sb); 12 from 239 to 276 cm⁻¹ (85% Co, 15% Sb). The gap between them is 42 cm⁻¹ wide, and the frequency of its upper edge is 1.22 times that of its lower edge.", "The mean frequency is 161 cm⁻¹. By element it is 236 for Co and 136 for Sb. At 298 K the root-mean-square displacement along one axis is 0.064 Å for Co and 0.073 Å for Sb.", "The zero-point energy is 29.9 meV per atom, and the vibrational free energy, with it, is −24 meV per atom at 298 K, −161 at 600 K and −401 at 1000 K. At 298 K the entropy is 34.3 and the heat capacity at constant volume 23.6 J/(K·mol of atoms), which is 94% of 3R. These leave out anharmonicity and thermal expansion.", "Along (ζ, 0, 0), ζ = 0: 0 (×3), 82 (×3), 87 (×3), 112 (×3), 116, 122 (×3), 134 (×2), 134 (×2), 145 (×3), 151 (×3), 152, 176 (×3), 179 (×4), 186 (×2), 243 (×3), 248, 252 (×3), 260 (×2), 268 (×3); ζ = 1/2*: 46, 46, 71, 73, 78, 83, 88, 90, 91, 95, 104, 109, 116, 121 (×2), 122, 133, 134, 134, 136, 140, 144, 147, 151, 152, 152, 153, 166, 168, 171, 179, 182, 182, 183, 185, 187, 241, 245, 245, 248, 253, 255, 258, 263, 263, 264, 269, 272; ζ = 1: 57 (×3), 82 (×3), 86 (×3), 94 (×3), 123 (×3), 131 (×2), 137 (×3), 145 (×3), 145, 156 (×2), 163 (×3), 168, 176 (×2), 184 (×3), 197, 239 (×3), 251 (×3), 257, 266 (×3), 273 (×2).", "Along (ζ, ζ, 0), ζ = 0: as above; ζ = 1/4*: 35, 42, 60, 77, 78, 82, 84, 88, 88, 104, 107, 110, 117, 121 (×2), 123, 134, 135, 137, 138, 140, 144, 147, 147, 148, 153, 154, 163, 171, 177, 178, 179, 182, 184, 185, 186, 244, 245, 248, 248, 252, 253, 257, 258, 261, 267, 268, 271; ζ = 1/2: 62, 62, 63, 74, 77, 85, 86, 89, 94, 99, 105, 107, 119, 121, 125, 126 (×2), 130, 132, 137, 143, 143, 144, 146, 146, 151, 154, 157, 171, 176, 178, 178, 182, 184, 186, 187, 244, 247, 248, 249, 253, 256, 258, 261, 263, 265, 268, 276.", "Along (ζ, ζ, ζ), ζ = 0: as above; ζ = 1/2*: 62 (×2), 79 (×3), 86 (×3), 97 (×3), 108, 126 (×3), 130 (×2), 133, 135 (×3), 140 (×3), 151 (×3), 158 (×3), 184, 185 (×3), 185 (×2), 246 (×3), 257 (×2), 258, 259 (×3), 271 (×3); ζ = 1: 57 (×3), 82 (×3), 86 (×3), 94 (×3), 123 (×3), 131 (×2), 137 (×3), 145 (×3), 145, 156 (×2), 163 (×3), 168, 176 (×2), 184 (×3), 197, 239 (×3), 251 (×3), 257, 266 (×3), 273 (×2)."]}, "run_times": {"this_calculation": ["r²SCAN single point (16 atoms, 6×6×6 k-mesh): 40 s on 4 vCPUs (AMD EPYC).", "r²SCAN single point, 23 runs: from 97 s (16 atoms, 6×6×6 k-mesh) to 8.4 min (32 atoms, 108 k-points) on 16 vCPUs, summing to 1.8 h.", "r²SCAN DFPT permittivity and Born charges with their ground state, 2 runs (16 atoms): 4.2 min (5×5×5 k-mesh, 10×10×10 k-mesh for the field's response in a reduced basis) and 14 min (8×8×8 k-mesh, 12×12×12 k-mesh for the field's response in a reduced basis) on 16 vCPUs.", "phonopy, phonon spectrum and thermal properties from given force constants (16 atoms): 2 s on 4 vCPUs (AMD EPYC).", "phonopy, phonon dispersion from given force constants (16 atoms): 1 s on 4 vCPUs (AMD EPYC).", "Together these used 33 vCPU-hours."]}}